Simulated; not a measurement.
{"film": "amorphous Zr₂Al₂O₇", "guest": "Mn", "charge": "+1", "method": "Plane-wave PAW DFT in our DFT code, at Γ, in fixed periodic cells with one added atom of the guest. Many starts were proposed by a learned potential, and r²SCAN found every structure here, with a cutoff of 330 eV, coarse grids and a held total spin. Energies are single points at those structures, with a free spin and the program's search for lower electronic states, in r²SCAN, r²SCAN+rVV10 and PBEsol at 570 eV, and in HSE06 and DD-PBE0 at 510 eV. (The cutoffs are smooth, and the program's warnings quote their upper ends, 10% higher.) Another method may prefer another site, spin or path than r²SCAN's. DD-PBE0 is PBE0 with 1/ε∞ of exact exchange, here 0.26. A full shell with a wide gap was tested for a magnetic state only in r²SCAN. There is no spin–orbit coupling, and no thermal or zero-point term. A cell's highest filled and lowest empty Kohn–Sham levels are given where they lie at the guest, shifted for its images, which can put them outside the gap.", "cells": "The film is modelled by 6 periodic cells, with no surface, which were chosen from 8 for a low energy and a wide gap. First the learned potential PET-MAD-S 1.6 quenched them from the melt at a median rate of about 60 K/ps, with springs to keep hot anions from pairing. r²SCAN, in an earlier build of our DFT code, then aged each by keeping whichever of over 100 local disturbances lowered it, and r²SCAN+rVV10 relaxed it to zero stress. This record uses 2 of them.", "check_against_measurements": "This film and charge haven't been checked. In the method's main check, which it missed, singly charged ions' barriers in SiO₂ and As₂Se₃ were about a quarter too low. Six looser comparisons were from 56% too low to 31% too high, and four disputed or doubtful measurements were missed by factors of 2 to 9.", "known_errors": "Cells' barriers scatter by a median 21% of their mean. A missed chain leaves a barrier too high, and a missed site too low. Searched twice as hard from another seed, 11 barriers under 2.8 eV moved by a mean of 7% (37% at worst). Higher ones are usually too high: 11 moved by a mean of 12% (39% at worst), mostly downwards. The RPA, at r²SCAN's structures, differed from 113 full shells' barriers by a mean of 4%, and VASP's r²SCAN from 14 barriers by 1%. In cells four times as large, 9 barriers at charge +1 moved by a mean of 1.4%, and 3 other saddles weren't found again. Real films have rarer and deeper traps, and other defects, than a few small cells do.", "film_alone": {"atoms_in_a_cell": {"Al": 20, "O": 70, "Zr": 20}, "density_g_per_cm3": 4.74, "r²SCAN_permittivity_at_Γ_as_a_median_of_three_cells": {"static": 15.85, "optical": 3.91}, "gap_at_Γ_eV": {"r²SCAN": 4.27, "r²SCAN+rVV10": 4.26, "PBEsol": 3.74, "HSE06": 5.4, "DD-PBE0": 6.26}}, "definitions": "A cell's barrier is the highest top on the lowest chain of hops found that takes the guest from its lowest site to a site at least 10 Å away, and counts from the lowest site. The search, in r²SCAN, pulled the guest from the low sites in many directions, ran elastic bands between some of them, converged the saddles that mattered, and relaxed to both sides of each. The other methods were run only at the first site and r²SCAN's one or two highest tops, so they can miss their own highest. It's that atom's own barrier, with no field and no other defect. The charge is the whole cell's, and the barrier has no correction for its images. The film's strain energy is that of its atoms as they stand, with the guest taken away, over the untouched film. Its lasting change compares the last site with the first, each emptied and relaxed. Two of the film's atoms count as bonded up to 0.33 Å over their covalent radii's sum, unless both are Si, Ge, B or P and they share two or more N, O or C neighbours. A bond is listed as broken or made only if their distance also changes by over 0.5 Å, and a metal's contacts with metals, Si or Ge aren't listed.", "this_charge's_mean_energy_over_the_stablest_at_mid-gap_eV": {"r²SCAN": 1.13, "HSE06": 1.56}, "mean_barrier_eV": {"r²SCAN": 2.49, "r²SCAN+rVV10": 2.51, "PBEsol": 2.25, "HSE06": 2.48, "DD-PBE0": 2.5}, "methods_spread_percent_of_r²SCAN's": 10, "methods_agree_on_the_cells'_order": true, "rates": {"about": "log₁₀ of the rate a second of such a move, from each method's mean barrier, with an assumed prefactor of 10¹³ a second, no field, and the film and the charge unchanged. An error of 0.2 eV is 1.5 powers of ten at 400 °C.", "100 °C": {"r²SCAN": -20.6, "r²SCAN+rVV10": -20.9, "PBEsol": -17.4, "HSE06": -20.5, "DD-PBE0": -20.8, "r²SCAN's_slowest_and_fastest_cells": [-25.4, -15.8]}, "400 °C": {"r²SCAN": -5.6, "r²SCAN+rVV10": -5.8, "PBEsol": -3.8, "HSE06": -5.6, "DD-PBE0": -5.7, "r²SCAN's_slowest_and_fastest_cells": [-8.3, -2.9]}}, "by_cell": {"cell 1": {"search": "5 paths that a learned potential proposed, 419 pulls and 37 bands met 103 sites and 30 converged saddles, in 13,443 force calls, of which the last 3,892 gained little or nothing.", "barrier_eV": {"r²SCAN": 2.13, "r²SCAN+rVV10": 2.15, "PBEsol": 1.74, "HSE06": 2.15, "DD-PBE0": 2.17}, "r²SCAN": {"lowest_site": {"film's_bonds_changed": {"broken": {"Zr–O": 3}, "made": {"Al–O": 1, "Zr–O": 3}}, "neighbours_Å": "O 2.01, O 2.02, O 2.16, O 2.18, O 2.20, O 2.61, Al 2.67", "guest's_Bader_charge_e": 1.03, "cell's_moment_μB": 4.0, "guest's_Hirshfeld_moment_μB": 3.91, "highest_filled_level": {"over_the_film's_valence_edge_eV": 2.46, "share_on_the_guest": 0.38}, "film's_strain_energy_eV": 1.74, "atoms_within_3.6_Å_of_the_guest_xyz": "O 1.75 -0.83 -0.54; O 0.04 0.06 2.02; O 0.27 1.19 -1.77; O -0.54 -1.24 -1.70; O -1.33 1.75 0.20; O 1.38 2.17 0.41; Al -2.66 0.20 0.02; Zr -1.40 -1.64 1.97; Zr 2.41 1.25 -1.14; Al -0.97 0.25 -2.81; O -2.47 0.21 1.87; Zr -1.10 1.97 2.22; Al 1.43 -0.61 2.84; O -2.70 0.33 -1.83; Zr -0.13 3.11 -1.11; O -2.81 -1.76 0.25; Zr 1.44 -1.78 -2.42; Zr -1.40 -2.95 -1.04; O -0.58 -3.29 0.81"}, "highest_top": {"distance_from_the_lowest_site_Å": 6.0, "film's_bonds_changed_since_then": {"broken": {"Al–O": 1, "Zr–O": 3}, "made": {"Zr–O": 4}}, "neighbours_Å": "O 1.81, O 1.86, O 2.41, Zr 2.62, Zr 2.73", "guest's_Bader_charge_e": 0.91, "cell's_moment_μB": 4.0, "guest's_Hirshfeld_moment_μB": 3.64, "highest_filled_level": {"over_the_film's_valence_edge_eV": 1.58, "share_on_the_guest": 0.55}, "lowest_empty_level": {"over_the_film's_valence_edge_eV": 3.62, "share_on_the_guest": 0.24}, "film's_strain_energy_eV": 2.66, "atoms_within_3.6_Å_of_the_guest_xyz": "O -0.63 1.68 -0.24; O 0.88 -1.59 0.42; O 1.04 -0.47 -2.12; Zr -1.05 0.21 -2.40; Al -1.13 1.86 1.62; Zr 1.59 -0.11 2.21; Al 1.79 -1.75 -1.14; O -2.25 0.36 1.55; O -2.42 -0.67 -1.15; O 2.79 0.32 0.58; O -0.08 1.11 2.89; Zr -0.24 -3.12 1.24; Al -3.42 0.15 0.12; O 0.40 -1.82 2.91; Zr 0.57 3.49 -0.67"}, "hops": [{"top_eV": 2.04, "neighbours_at_the_top_Å": "O 1.99, O 2.03, O 2.07, O 2.13, O 2.39, Zr 2.60", "next_site_eV": 1.16, "neighbours_there_Å": "O 1.95, O 1.97, O 2.08, O 2.20, O 2.30", "guest_moves_Å": 6.1, "film's_largest_move_Å": 1.0, "lesser_sites_passed": 5}, {"top_eV": 2.13, "neighbours_at_the_top_Å": "O 1.81, O 1.86, O 2.41, Zr 2.62, Zr 2.73", "next_site_eV": 1.03, "neighbours_there_Å": "O 1.91, O 1.98, O 2.20, O 2.35, O 2.45, Zr 2.60", "guest_moves_Å": 3.0, "film's_largest_move_Å": 0.5}, {"top_eV": 1.46, "neighbours_at_the_top_Å": "O 1.89, O 2.04, O 2.06, O 2.21, O 2.61, Zr 2.62", "next_site_eV": 0.2, "neighbours_there_Å": "O 2.02, O 2.02, O 2.06, O 2.17, O 2.63, Zr 2.89", "guest_moves_Å": 4.2, "film's_largest_move_Å": 0.7, "lesser_sites_passed": 3}, {"top_eV": 0.93, "neighbours_at_the_top_Å": "O 1.91, O 2.00, O 2.02, O 2.33", "next_site_eV": 0.86, "neighbours_there_Å": "O 1.88, O 1.98, O 2.00, O 2.35, O 2.47", "guest_moves_Å": 1.2, "film's_largest_move_Å": 1.3, "lesser_sites_passed": 1}], "film's_bonds_changed_at_the_end": {"broken": {"Al–O": 1, "Zr–O": 5}, "made": {"Al–O": 2, "Zr–O": 3}}, "lasting_change_in_the_film_eV": -0.07}}, "cell 2": {"search": "12 paths that a learned potential proposed, 339 pulls and 10 bands met 118 sites and 53 converged saddles, in 12,505 force calls, of which the last 4,937 gained little or nothing.", "barrier_eV": {"r²SCAN": 2.84, "r²SCAN+rVV10": 2.87, "PBEsol": 2.76, "HSE06": 2.82, "DD-PBE0": 2.83}, "r²SCAN": {"lowest_site": {"film's_bonds_changed": {"broken": {"Zr–O": 3}, "made": {"Al–O": 1, "Zr–O": 3}}, "neighbours_Å": "O 2.05, O 2.08, O 2.08, O 2.08", "guest's_Bader_charge_e": 1.49, "cell's_moment_μB": 6.0, "guest's_Hirshfeld_moment_μB": 4.48, "film's_strain_energy_eV": 3.38, "atoms_within_3.6_Å_of_the_guest_xyz": "O -0.86 1.22 1.40; O 0.47 1.83 -0.87; O -1.78 -1.04 -0.23; O 1.27 -1.64 0.12; O -0.25 0.38 -2.79; Al -0.26 2.75 0.70; O -0.35 -1.19 2.68; Zr 1.15 -2.14 -1.97; Al -3.21 0.03 -0.37; O 2.32 -0.45 -2.23; O 2.40 -0.29 2.23; Zr -1.98 0.12 2.65; Al 2.89 -1.35 0.96; O 3.09 1.28 0.18; O -2.72 1.24 -1.55; O 1.52 2.92 1.08; Al 1.45 0.99 -3.00; Zr -1.14 2.34 -2.31; Al 2.23 2.74 -0.61"}, "highest_top": {"distance_from_the_lowest_site_Å": 8.7, "film's_bonds_changed_since_then": {"broken": {"Zr–O": 1}, "made": {"Zr–O": 1}}, "neighbours_Å": "O 1.96, O 2.00, O 2.23, O 2.32, Al 2.40, O 2.54", "guest's_Bader_charge_e": 1.42, "cell's_moment_μB": 4.0, "guest's_Hirshfeld_moment_μB": 4.39, "lowest_empty_level": {"over_the_film's_valence_edge_eV": 3.66, "share_on_the_guest": 0.62}, "film's_strain_energy_eV": 3.4, "atoms_within_3.6_Å_of_the_guest_xyz": "O 1.67 -1.00 0.21; O -0.83 -0.84 -1.61; O -0.16 0.64 2.14; O -1.96 -0.61 1.06; Al -1.70 1.18 1.22; O 0.70 1.87 -1.57; O -2.38 1.22 -0.55; O -0.69 2.63 0.64; O -0.22 -2.90 0.77; Al 2.68 -0.70 -1.21; Zr 2.07 0.10 2.21; Zr 0.00 0.51 -3.04; Zr -3.05 -0.74 -0.80; Zr -0.43 -2.95 -1.32; O 2.23 1.90 1.45; O 1.71 -0.80 -2.67; Al 1.54 -2.75 0.92; O 3.16 0.96 -1.06; Al 0.87 3.01 1.50; O 1.56 -1.91 2.51"}, "hops": [{"top_eV": 2.75, "neighbours_at_the_top_Å": "O 1.87, O 1.94, O 2.08, O 2.34, O 2.46", "next_site_eV": 1.4, "neighbours_there_Å": "O 2.03, O 2.09, O 2.10, O 2.10, O 2.19", "guest_moves_Å": 3.5, "film's_largest_move_Å": 0.9, "lesser_sites_passed": 2}, {"top_eV": 2.11, "neighbours_at_the_top_Å": "O 2.12, O 2.25, O 2.25, O 2.26, O 2.26, O 2.30, O 2.44, Al 2.60", "next_site_eV": 1.93, "neighbours_there_Å": "O 2.09, O 2.21, O 2.26, O 2.26, O 2.29, O 2.31, O 2.35, Al 2.56", "guest_moves_Å": 1.8, "film's_largest_move_Å": 0.8, "lesser_sites_passed": 2}, {"top_eV": 2.76, "neighbours_at_the_top_Å": "O 1.89, O 1.94, O 2.00, O 2.48", "next_site_eV": 1.44, "neighbours_there_Å": "O 2.04, O 2.05, O 2.07, O 2.09, O 2.11", "guest_moves_Å": 3.4, "film's_largest_move_Å": 1.1, "lesser_sites_passed": 1}, {"top_eV": 2.84, "neighbours_at_the_top_Å": "O 1.96, O 2.00, O 2.23, O 2.32, Al 2.40, O 2.54", "next_site_eV": 2.44, "neighbours_there_Å": "O 1.96, O 2.05, O 2.09, O 2.21, O 2.23", "guest_moves_Å": 3.9, "film's_largest_move_Å": 0.5, "lesser_sites_passed": 2}, {"top_eV": 2.78, "neighbours_at_the_top_Å": "O 1.95, O 1.97, O 2.00, O 2.06, O 2.51", "next_site_eV": -0.01, "neighbours_there_Å": "O 2.05, O 2.08, O 2.08, O 2.09", "guest_moves_Å": 4.2, "film's_largest_move_Å": 0.6, "lesser_sites_passed": 1}], "film's_bonds_changed_at_the_end": {"broken": {"Al–O": 1}, "made": {"Al–O": 1}}, "lasting_change_in_the_film_eV": 0.07}}}, "doubts": ["Some of these results are doubtful; see the notes after them."], "notes_on_the_results": {"doubts": ["At the lowest site in cell 2, in r²SCAN, r²SCAN+rVV10, PBEsol, HSE06 and DD-PBE0, an electron lies in the film, away from the guest.", "At the highest top in cell 2, in r²SCAN, r²SCAN+rVV10, PBEsol, HSE06 and DD-PBE0, an electron lies in the film, away from the guest.", "At the highest top in cell 2, the state in r²SCAN, r²SCAN+rVV10, PBEsol, HSE06 and DD-PBE0 has a moment of about 4 μB, but the structure was found with 6."]}, "run_times": ["further relaxations at one charge, in r²SCAN at the searches' cutoff, in our DFT code, 2 runs (111 atoms): 138 to 140 s each on one H100.", "a stretch of the search for hops, in r²SCAN at the searches' cutoff, in our DFT code, 4 runs (111 atoms): 567 to 2,180 s each on one H100.", "searches for saddles and their ends with a learned potential, and not DFT, 4 runs (111 atoms): 378 to 700 s each on one shared H100.", "saddles from proposed paths, in r²SCAN at the searches' cutoff, in our DFT code, 2 runs (111 atoms): 149 to 663 s each on one H100.", "bands that could complete a lower chain, in r²SCAN at the searches' cutoff, in our DFT code (111 atoms): 50 s on one H100.", "single points in r²SCAN, with the search for lower states, in our DFT code, 8 runs (110 to 111 atoms): 80 to 676 s each on 8 vCPUs (AMD EPYC 9755).", "single points in r²SCAN, then r²SCAN+rVV10, then PBEsol, with the search for lower states, in our DFT code, 6 runs (111 atoms): 226 to 702 s each on 8 vCPUs (AMD EPYC 9755).", "single points in HSE06, then DD-PBE0, with the search for lower states, in our DFT code, 6 runs (111 atoms): 31 to 40 s each on one H100.", "relaxations of the film with the guest taken out, in r²SCAN at the searches' cutoff, in our DFT code, 2 runs (110 atoms): 229 to 285 s each on 4 vCPUs (AMD EPYC 9755)."]}